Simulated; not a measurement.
{"property": "core-level binding energies and their shifts (XPS)", "molecule": "ZrCl4", "molecule_name": "zirconium tetrachloride", "structure_from": "One conformer of a single free molecule, which r²SCAN+rVV10 in our DFT code relaxed from the learned potential OrbMol's. Some such vapours are largely dimers, and some of these compounds may never have been made.", "series": ["Core levels of compounds of Zr, as free molecules, changing the ligands", "Core levels of the compounds MCl4, as free molecules, changing the central atom M"], "definition": "A binding energy is the energy that takes one electron out of that atom's core shell, with the other electrons relaxed and the nuclei held, as in the main line of an X-ray photoelectron spectrum (XPS). It counts from the vacuum level. A shift is this line less the other, so that a positive one is a higher binding energy. Its initial-state part is the change in the depth of the shell's Kohn–Sham level without a hole, and its final-state part is the rest, which is negative where the hole is better screened. Satellites, multiplets and vibrations are left out.", "method": "Plane-wave PAW DFT in VASP 6.6.1, in r²SCAN, HSE06, RPBE and PBEsol, all on that one structure, with a cutoff of 450 eV, real-space projectors, Gaussian smearing of 0.05 eV and a cube 14 Å wide, with the Coulomb kernel cut off. The PAW files are Zr_sv and Cl_GW. Each energy is the difference of two self-consistent total energies, with and without the hole (ΔSCF). The hole is spherical and has no spin, and the rest of the core is frozen. The runs have no spin. The electron leaves the molecule. With a hole the bands' fillings are held, with few or no empty bands, so VASP's warnings of too few bands and of their order are expected. The energy is minimised until a step gains under 3 meV, or for at most 40 steps (twice, if those still gain over 30), in PBEsol from the ground state's orbitals, and then in each other functional from the last one's. That aims at the state which grows out of the ground state, though where the hole pulls an empty level down, electrons can drift into it. Charges are Bader's, from critic2, and count the hole's own. They're only a rough guide to a shift, since a hole makes its atom's basin swell, and the border between two atoms of one element moves easily.", "scale": "The calculation gives only differences, so each functional is made to match one measured line of each element, which no shift depends on: Zr 3d5/2 at 178.8 eV from the Fermi level in zirconium (as given by the X-Ray Data Booklet), with HSE06 made to match r²SCAN on ZrCl4 gas instead; Cl 2p3/2 at 207.39 eV in HCl gas (as given by Beach, 1985). ", "known_errors": "Our lab check was on free molecules. r²SCAN missed 90 measured shifts between two gases or two atoms of one by 0.14 eV on average, or 7% of their mean size (HSE06 by 0.16 eV, RPBE by 0.21 eV and PBEsol by 0.17 eV), and by 0.8 at most, and had the right sign in 86 of the 86 of 0.2 eV or more. That met our own marks. It didn't cover all of this molecule's elements. A transition metal's own line in a compound is less sure: r²SCAN missed 6 measured shifts of Ti, Cr, Fe and Co between gases by 0.45 eV on average, or 18% (HSE06 by 0.30 eV). The scale of Zr is set in a metallic crystal, and carries over to other materials less well. On such scales r²SCAN's binding energies of gases were off from measurements by -0.1 to +0.1 eV for Sn, -1.2 to -0.3 eV for Ti, -1.1 to -0.3 eV for Cr, +0.3 to +0.4 eV for Fe and +0.2 to +0.9 eV for Co (at most 0.3%), and no other element was tested. A distance between such a line and another element's has that error too, and shifts between like compounds should be surer. On the molecules by which we chose the PAW files, r²SCAN's shifts differed on average from those of all-electron PySCF, whose whole core relaxes, by 0.05 eV for Zr (2%; 4 molecules; 0.05 eV in the final-state part alone) and 0.09 eV for Cl (3%; 7 molecules; 0.03 eV in the final-state part alone). A line also depends on its structure: bonds 0.02 Å shorter moved one molecule's Hf 4f by 0.22 eV.", "second_code": "PySCF repeated the shifts on the same structures, also with a spherical hole that has no spin, but always in the line's own shell, and with the whole core relaxed. Its r²SCAN has all electrons, scalar relativity (X2C), and Dyall's triple-zeta basis, with its core functions on the hole's atom. That missed 84 of our check's measured shifts by 0.14 eV on average, or 7%, where VASP's r²SCAN missed them by 0.13.", "lines": [{"line": "Zr 3d5/2", "atom": "Zr1", "which_is": "Zr bonded to 4 Cl", "atoms_like_it_with_itself": 1, "bond_lengths_ang": {"Cl": [2.32, 2.32, 2.32, 2.32]}, "binding_energy_eV": {"r²SCAN": 189.35, "HSE06": 189.35, "RPBE": 188.99, "PBEsol": 188.95}, "in_r²SCAN": {"bader_charge_without_and_with_the_hole_e": [2.33, 2.26]}}, {"line": "Cl 2p3/2", "atom": "Cl2", "which_is": "Cl bonded to Zr", "atoms_like_it_with_itself": 4, "bond_lengths_ang": {"Zr": [2.32]}, "binding_energy_eV": {"r²SCAN": 206.0, "HSE06": 206.03, "RPBE": 205.9, "PBEsol": 206.01}, "shifts": [{"from": "free HCl's Cl bonded to H", "eV": {"r²SCAN": -1.39, "HSE06": -1.36, "RPBE": -1.49, "PBEsol": -1.38}, "initial-state_part_in_r²SCAN_eV": 0.15, "final-state_part_in_r²SCAN_eV": -1.54}], "that_shift_in_PySCF": {"eV": {"r²SCAN": -1.36}}, "in_r²SCAN": {"bader_charge_without_and_with_the_hole_e": [-0.58, 0.12]}}], "agreement_of_the_functionals": {"shifts_whose_sign_they_agree_on": 1, "shifts_whose_sign_they_disagree_on": 0, "their_mean_span": "0.13 eV, or 9% of the shifts' mean size"}, "structure": {"about": "In Å. The atoms with lines are numbered.", "atoms": ["Zr1 0.00 0.00 0.00", "Cl2 -0.58 2.22 0.37", "Cl -1.57 -0.99 -1.40", "Cl 2.10 -0.10 -1.00", "Cl 0.05 -1.13 2.03"]}, "run_times": ["a molecule's ground state and core hole in PySCF, in r²SCAN, 2 runs (5 atoms): 79 to 132 s each on 16 vCPUs (AMD EPYC, Intel Xeon)."]}